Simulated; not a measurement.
{"material": "amorphous Ti₀.₇Nb₀.₃O₁.₈₄N₀.₂ on GaN", "family": "amorphous insulators on GaN and silicon carbide", "design": {"channel": "GaN", "host": "Ti", "guest": "Nb", "share": 0.3, "nitrogen": 0.1}, "what": "one periodic stack of amorphous Ti₀.₇Nb₀.₃O₁.₈₄N₀.₂ and GaN(0001), with two interfaces", "formula": "Ga120Nb11Ti26H18N129O75", "method": "Quenched from the melt with the learned potential PET-MAD, and partly relaxed in r²SCAN with the channel's inner planes held. The barriers use this stack's line-up, HSE06 edges for the channel, and dielectric-dependent PBE0 edges for the vibrating glass. The channel is two mirrored halves, whose backs are capped with hydrogen and face each other across a gap.", "check_against_measurements": {"summary": "Barriers for holes were compared with 18 photoemission values from three groups, mostly of simple oxides on GaN. A change of insulator within one group's values was 0.63 eV off, against 1.03 eV for predicting no change, but among the metal oxides alone it was hardly better than predicting no change. Barriers for electrons failed the same check (1.6 eV off, no better than no change), and oxynitrides, the interface's own dipole and the other properties are unchecked.", "properties": {"barrier for holes": {"bar": "missed, with an error in a change of 0.63 eV, where 0.5 was allowed and predicting no change gives 1.03", "least_change_taken_as_resolved": "0.65 eV"}}, "failed": {"barrier for electrons": "an error in a change of 1.63 eV, against a bar of 0.50 and 1.60 for predicting no change"}}, "known_limit": "Against 12 measured cases on GaN and SiC, ten of this method's conduction edges were within about 0.8 eV, as often high as low. MgO's was about 3 eV too low, and that of an oxide of Al and Ti 1.5 eV too high. So a change in the barrier for electrons between insulators was no better than predicting none.", "caveats": ["By our own rule, a cell is partly crystallised if its cations' strongest Bragg peak is over half a perfect crystal's. Glassy ones have 0.15 to 0.4 of it, and some lie between.", "The hybrid's gaps of these glasses can miss those of real films by about 2 eV either way. Silica's is 9.9 eV against a measured 8.9 (Afanas'ev and Stesmans, 2000), and MgO's barriers on GaN are 2.3 eV for holes and 0.1 for electrons, against a measured 1.2 and 2.8 (Supardan and colleagues, 2019)."], "against_photoemission": "This very pair wasn't compared. In the check's TiO₂ on GaN, the insulator's conduction edge over the channel's valence edge is 0.53 eV above one group's measured value, and the barrier for holes is 0.34 eV above one group's measured value. Nitrogen moves the valence edge, and this design may miss by another amount.", "quench_ps": 13.8, "partly_crystallised": false, "strongest_bragg_peak_of_the_cations": 0.261, "barriers_ev": {"electrons": 0.24, "holes": 0.706}, "r2scan_gap_at_one_k_point_ev": 2.038, "largest_force_left_ev_angstrom": 0.098, "structure_from_learned_potential": {"lattice_angstrom": [[9.567, 5.524, 0.0], [-9.567, 5.524, 0.0], [0.0, 0.0, 46.385]], "sites_fractional": [["Ga", 0.9997, 0.5016, 0.6051], ["Ga", 0.1599, 0.834, 0.6017], ["Ga", 0.9954, 0.9993, 0.6052], ["Ga", 0.1628, 0.3348, 0.6048], ["Ga", 0.3308, 0.6734, 0.6029], ["Ga", 0.3283, 0.1654, 0.6066], ["Ga", 0.4962, 0.5018, 0.6037], ["Ga", 0.6603, 0.8329, 0.6055], ["Ga", 0.4999, 0.0044, 0.6036], ["Ga", 0.6622, 0.3351, 0.6037], ["Ga", 0.8277, 0.668, 0.6054], ["Ga", 0.8286, 0.171, 0.606], ["N", 0.1624, 0.6674, 0.5894], ["N", 0.3306, 0.0011, 0.5911], ["N", 0.1626, 0.1667, 0.5918], ["N", 0.3294, 0.5034, 0.5913], ["N", 0.4997, 0.837, 0.5899], ["N", 0.4933, 0.3327, 0.5913], ["N", 0.6636, 0.6695, 0.5906], ["N", 0.8278, 0.0023, 0.5929], ["N", 0.6655, 0.171, 0.5898], ["N", 0.832, 0.5029, 0.592], ["N", 0.992, 0.8332, 0.5898], ["N", 0.9959, 0.3337, 0.5913], ["Ga", 0.166, 0.6663, 0.5481], ["Ga", 0.3335, 0.0007, 0.5489], ["Ga", 0.1663, 0.1664, 0.5495], ["Ga", 0.3327, 0.5004, 0.5489], ["Ga", 0.5006, 0.8339, 0.5485], ["Ga", 0.4987, 0.3327, 0.5491], ["Ga", 0.6668, 0.6676, 0.5489], ["Ga", 0.8323, 0.0004, 0.5498], ["Ga", 0.6672, 0.1672, 0.5485], ["Ga", 0.8337, 0.5008, 0.5494], ["Ga", 0.9982, 0.8331, 0.5484], ["Ga", 0.9992, 0.3332, 0.5492], ["N", 0.0, 0.5, 0.5351], ["N", 0.1667, 0.8333, 0.5351], ["N", 0.0, 0.0, 0.5351], ["N", 0.1667, 0.3333, 0.5351], ["N", 0.3333, 0.6667, 0.5351], ["N", 0.3333, 0.1667, 0.5351], ["N", 0.5, 0.5, 0.5351], ["N", 0.6667, 0.8333, 0.5351], ["N", 0.5, 0.0, 0.5351], ["N", 0.6667, 0.3333, 0.5351], ["N", 0.8333, 0.6667, 0.5351], ["N", 0.8333, 0.1667, 0.5351], ["Ga", 0.0, 0.5, 0.4929], ["Ga", 0.1667, 0.8333, 0.4929], ["Ga", 0.0, 0.0, 0.4929], ["Ga", 0.1667, 0.3333, 0.4929], ["Ga", 0.3333, 0.6667, 0.4929], ["Ga", 0.3333, 0.1667, 0.4929], ["Ga", 0.5, 0.5, 0.4929], ["Ga", 0.6667, 0.8333, 0.4929], ["Ga", 0.5, 0.0, 0.4929], ["Ga", 0.6667, 0.3333, 0.4929], ["Ga", 0.8333, 0.6667, 0.4929], ["Ga", 0.8333, 0.1667, 0.4929], ["N", 0.1667, 0.6667, 0.4791], ["N", 0.3333, 1.0, 0.4791], ["N", 0.1667, 0.1667, 0.4791], ["N", 0.3333, 0.5, 0.4791], ["N", 0.5, 0.8333, 0.4791], ["N", 0.5, 0.3333, 0.4791], ["N", 0.6667, 0.6667, 0.4791], ["N", 0.8333, 1.0, 0.4791], ["N", 0.6667, 0.1667, 0.4791], ["N", 0.8333, 0.5, 0.4791], ["N", 0.0, 0.8333, 0.4791], ["N", 1.0, 0.3333, 0.4791], ["Ga", 0.1667, 0.6667, 0.4369], ["Ga", 0.3333, 1.0, 0.4369], ["Ga", 0.1667, 0.1667, 0.4369], ["Ga", 0.3333, 0.5, 0.4369], ["Ga", 0.5, 0.8333, 0.4369], ["Ga", 0.5, 0.3333, 0.4369], ["Ga", 0.6667, 0.6667, 0.4369], ["Ga", 0.8333, 1.0, 0.4369], ["Ga", 0.6667, 0.1667, 0.4369], ["Ga", 0.8333, 0.5, 0.4369], ["Ga", 0.0, 0.8333, 0.4369], ["Ga", 1.0, 0.3333, 0.4369], ["N", 0.0, 0.5, 0.4231], ["N", 0.1667, 0.8333, 0.4231], ["N", 0.0, 0.0, 0.4231], ["N", 0.1667, 0.3333, 0.4231], ["N", 0.3333, 0.6667, 0.4231], ["N", 0.3333, 0.1667, 0.4231], ["N", 0.5, 0.5, 0.4231], ["N", 0.6667, 0.8333, 0.4231], ["N", 0.5, 0.0, 0.4231], ["N", 0.6667, 0.3333, 0.4231], ["N", 0.8333, 0.6667, 0.4231], ["N", 0.8333, 0.1667, 0.4231], ["Ga", 0.0, 0.5, 0.3809], ["Ga", 0.1667, 0.8333, 0.3809], ["Ga", 0.0, 0.0, 0.3809], ["Ga", 0.1667, 0.3333, 0.3809], ["Ga", 0.3333, 0.6667, 0.3809], ["Ga", 0.3333, 0.1667, 0.3809], ["Ga", 0.5, 0.5, 0.3809], ["Ga", 0.6667, 0.8333, 0.3809], ["Ga", 0.5, 0.0, 0.3809], ["Ga", 0.6667, 0.3333, 0.3809], ["Ga", 0.8333, 0.6667, 0.3809], ["Ga", 0.8333, 0.1667, 0.3809], ["N", 0.1667, 0.6667, 0.3671], ["N", 0.3333, 1.0, 0.3671], ["N", 0.1667, 0.1667, 0.3671], ["N", 0.3333, 0.5, 0.3671], ["N", 0.5, 0.8333, 0.3671], ["N", 0.5, 0.3333, 0.3671], ["N", 0.6667, 0.6667, 0.3671], ["N", 0.8333, 1.0, 0.3671], ["N", 0.6667, 0.1667, 0.3671], ["N", 0.8333, 0.5, 0.3671], ["N", 0.0, 0.8333, 0.3671], ["N", 1.0, 0.3333, 0.3671], ["H", 0.3333, 1.0, 0.3451], ["H", 0.1667, 0.1667, 0.3451], ["H", 0.3333, 0.5, 0.3451], ["H", 0.5, 0.8333, 0.3451], ["H", 0.6667, 0.6667, 0.3451], ["H", 0.6667, 0.1667, 0.3451], ["H", 0.8333, 0.5, 0.3451], ["H", 0.0, 0.8333, 0.3451], ["H", 1.0, 0.3333, 0.3451], ["Ga", 0.9985, 0.4965, 0.0032], ["Ga", 0.1645, 0.8307, 0.9983], ["Ga", 0.9996, 0.0042, 0.9981], ["Ga", 0.1689, 0.337, 0.0003], ["Ga", 0.3315, 0.6688, 0.0015], ["Ga", 0.3334, 0.1655, 0.0002], ["Ga", 0.4989, 0.5011, 0.0008], ["Ga", 0.6652, 0.8333, 0.0005], ["Ga", 0.5006, 0.0008, 0.999], ["Ga", 0.6657, 0.3368, 0.9977], ["Ga", 0.8313, 0.6677, 0.0008], ["Ga", 0.8317, 0.1671, 0.0006], ["N", 0.1646, 0.6671, 0.0146], ["N", 0.3309, 0.9953, 0.0132], ["N", 0.1684, 0.1688, 0.0133], ["N", 0.3326, 0.5023, 0.0145], ["N", 0.4981, 0.8351, 0.014], ["N", 0.4998, 0.335, 0.0136], ["N", 0.6646, 0.6671, 0.0143], ["N", 0.8322, 0.9997, 0.0139], ["N", 0.6653, 0.1697, 0.013], ["N", 0.8315, 0.4997, 0.0139], ["N", 0.0002, 0.8368, 0.0122], ["N", 0.0006, 0.3314, 0.015], ["Ga", 0.1668, 0.6675, 0.0563], ["Ga", 0.333, 0.9988, 0.0554], ["Ga", 0.167, 0.1668, 0.0555], ["Ga", 0.3331, 0.5, 0.0563], ["Ga", 0.5, 0.8341, 0.056], ["Ga", 0.5004, 0.3335, 0.0556], ["Ga", 0.6662, 0.6668, 0.0561], ["Ga", 0.8337, 1.0, 0.0557], ["Ga", 0.6664, 0.1674, 0.0553], ["Ga", 0.8322, 0.4993, 0.056], ["Ga", 0.0007, 0.8345, 0.0551], ["Ga", 0.0003, 0.3326, 0.0565], ["N", 0.0, 0.5, 0.0698], ["N", 0.1667, 0.8333, 0.0698], ["N", 0.0, 0.0, 0.0698], ["N", 0.1667, 0.3333, 0.0698], ["N", 0.3333, 0.6667, 0.0698], ["N", 0.3333, 0.1667, 0.0698], ["N", 0.5, 0.5, 0.0698], ["N", 0.6667, 0.8333, 0.0698], ["N", 0.5, 0.0, 0.0698], ["N", 0.6667, 0.3333, 0.0698], ["N", 0.8333, 0.6667, 0.0698], ["N", 0.8333, 0.1667, 0.0698], ["Ga", 0.0, 0.5, 0.112], ["Ga", 0.1667, 0.8333, 0.112], ["Ga", 0.0, 0.0, 0.112], ["Ga", 0.1667, 0.3333, 0.112], ["Ga", 0.3333, 0.6667, 0.112], ["Ga", 0.3333, 0.1667, 0.112], ["Ga", 0.5, 0.5, 0.112], ["Ga", 0.6667, 0.8333, 0.112], ["Ga", 0.5, 0.0, 0.112], ["Ga", 0.6667, 0.3333, 0.112], ["Ga", 0.8333, 0.6667, 0.112], ["Ga", 0.8333, 0.1667, 0.112], ["N", 0.1667, 0.6667, 0.1258], ["N", 0.3333, 1.0, 0.1258], ["N", 0.1667, 0.1667, 0.1258], ["N", 0.3333, 0.5, 0.1258], ["N", 0.5, 0.8333, 0.1258], ["N", 0.5, 0.3333, 0.1258], ["N", 0.6667, 0.6667, 0.1258], ["N", 0.8333, 1.0, 0.1258], ["N", 0.6667, 0.1667, 0.1258], ["N", 0.8333, 0.5, 0.1258], ["N", 0.0, 0.8333, 0.1258], ["N", 1.0, 0.3333, 0.1258], ["Ga", 0.1667, 0.6667, 0.168], ["Ga", 0.3333, 1.0, 0.168], ["Ga", 0.1667, 0.1667, 0.168], ["Ga", 0.3333, 0.5, 0.168], ["Ga", 0.5, 0.8333, 0.168], ["Ga", 0.5, 0.3333, 0.168], ["Ga", 0.6667, 0.6667, 0.168], ["Ga", 0.8333, 1.0, 0.168], ["Ga", 0.6667, 0.1667, 0.168], ["Ga", 0.8333, 0.5, 0.168], ["Ga", 0.0, 0.8333, 0.168], ["Ga", 1.0, 0.3333, 0.168], ["N", 0.0, 0.5, 0.1818], ["N", 0.1667, 0.8333, 0.1818], ["N", 0.0, 0.0, 0.1818], ["N", 0.1667, 0.3333, 0.1818], ["N", 0.3333, 0.6667, 0.1818], ["N", 0.3333, 0.1667, 0.1818], ["N", 0.5, 0.5, 0.1818], ["N", 0.6667, 0.8333, 0.1818], ["N", 0.5, 0.0, 0.1818], ["N", 0.6667, 0.3333, 0.1818], ["N", 0.8333, 0.6667, 0.1818], ["N", 0.8333, 0.1667, 0.1818], ["Ga", 0.0, 0.5, 0.224], ["Ga", 0.1667, 0.8333, 0.224], ["Ga", 0.0, 0.0, 0.224], ["Ga", 0.1667, 0.3333, 0.224], ["Ga", 0.3333, 0.6667, 0.224], ["Ga", 0.3333, 0.1667, 0.224], ["Ga", 0.5, 0.5, 0.224], ["Ga", 0.6667, 0.8333, 0.224], ["Ga", 0.5, 0.0, 0.224], ["Ga", 0.6667, 0.3333, 0.224], ["Ga", 0.8333, 0.6667, 0.224], ["Ga", 0.8333, 0.1667, 0.224], ["N", 0.1667, 0.6667, 0.2378], ["N", 0.3333, 1.0, 0.2378], ["N", 0.1667, 0.1667, 0.2378], ["N", 0.3333, 0.5, 0.2378], ["N", 0.5, 0.8333, 0.2378], ["N", 0.5, 0.3333, 0.2378], ["N", 0.6667, 0.6667, 0.2378], ["N", 0.8333, 1.0, 0.2378], ["N", 0.6667, 0.1667, 0.2378], ["N", 0.8333, 0.5, 0.2378], ["N", 0.0, 0.8333, 0.2378], ["N", 1.0, 0.3333, 0.2378], ["H", 0.3333, 1.0, 0.2598], ["H", 0.1667, 0.1667, 0.2598], ["H", 0.3333, 0.5, 0.2598], ["H", 0.5, 0.8333, 0.2598], ["H", 0.6667, 0.6667, 0.2598], ["H", 0.6667, 0.1667, 0.2598], ["H", 0.8333, 0.5, 0.2598], ["H", 0.0, 0.8333, 0.2598], ["H", 1.0, 0.3333, 0.2598], ["N", 0.3858, 0.8702, 0.7427], ["Ti", 0.3189, 0.6824, 0.7203], ["O", 0.3879, 0.5643, 0.8507], ["O", 0.0087, 0.4904, 0.9633], ["O", 0.8499, 0.3749, 0.8102], ["O", 0.0961, 0.7878, 0.8067], ["O", 0.9151, 0.8894, 0.8148], ["O", 0.1612, 0.3397, 0.6439], ["O", 0.0327, 0.7041, 0.69], ["O", 0.5126, 0.521, 0.6429], ["O", 0.0484, 0.8185, 0.7475], ["O", 0.4052, 0.1759, 0.9051], ["O", 0.4417, 0.3587, 0.7541], ["Ti", 0.5574, 0.8706, 0.9341], ["O", 0.0694, 0.3825, 0.851], ["Ti", 0.147, 0.4021, 0.8873], ["O", 0.1507, 0.2391, 0.7525], ["O", 0.1264, 0.9565, 0.6894], ["Ti", 0.3079, 0.1392, 0.6839], ["O", 0.915, 0.9725, 0.7619], ["O", 0.0119, 0.0476, 0.9595], ["Ti", 0.0039, 0.1919, 0.9443], ["O", 0.238, 0.0266, 0.8522], ["O", 0.8606, 0.1875, 0.9616], ["Ti", 0.6374, 0.6442, 0.6667], ["Ti", 0.9917, 0.1827, 0.7328], ["Ti", 0.2005, 0.382, 0.6803], ["O", 0.5121, 0.1103, 0.8582], ["O", 0.3121, 0.1427, 0.6458], ["O", 0.1709, 0.3508, 0.9591], ["O", 0.3314, 0.7321, 0.641], ["Ti", 0.3487, 0.7405, 0.8867], ["Nb", 0.5091, 0.9594, 0.777], ["O", 0.3153, 0.8202, 0.6889], ["Nb", 0.4961, 0.8672, 0.6656], ["O", 0.8629, 0.0331, 0.7113], ["O", 0.245, 0.7643, 0.8565], ["Ti", 0.484, 0.0619, 0.7218], ["O", 0.4696, 0.3816, 0.862], ["Nb", 0.6852, 0.2118, 0.6683], ["N", 0.1883, 0.5726, 0.907], ["Ti", 0.2766, 0.57, 0.7843], ["O", 0.5549, 0.5264, 0.6988], ["Nb", 0.0886, 0.6275, 0.9368], ["O", 0.3999, 0.8793, 0.9098], ["O", 0.381, 0.2601, 0.8124], ["Ti", 0.248, 0.891, 0.8326], ["Ti", 0.4019, 0.1773, 0.8666], ["O", 0.645, 0.8355, 0.9617], ["Ti", 0.0276, 0.8955, 0.7833], ["O", 0.5192, 0.859, 0.8599], ["Ti", 0.4295, 0.4297, 0.826], ["O", 0.1475, 0.789, 0.9587], ["O", 0.2862, 0.4173, 0.7975], ["Ti", 0.7661, 0.6936, 0.8231], ["O", 0.6339, 0.5309, 0.9083], ["O", 0.1141, 0.806, 0.6405], ["O", 0.3188, 0.6609, 0.9608], ["O", 0.7923, 0.1593, 0.8591], ["Nb", 0.1667, 0.8373, 0.7191], ["O", 0.646, 0.1847, 0.9081], ["O", 0.6761, 0.8226, 0.8114], ["O", 0.8152, 0.1958, 0.6458], ["Ti", 0.7534, 0.252, 0.7762], ["Ti", 0.7489, 0.5193, 0.9356], ["O", 0.5893, 0.5542, 0.8093], ["Nb", 0.8131, 0.9901, 0.7937], ["O", 0.8559, 0.4669, 0.7591], ["O", 0.8515, 0.6743, 0.7851], ["O", 0.6173, 0.802, 0.6466], ["N", 0.537, 0.0202, 0.6437], ["O", 0.9238, 0.5834, 0.9174], ["Ti", 0.5232, 0.7379, 0.8363], ["O", 0.1859, 0.0547, 0.7821], ["O", 0.6827, 0.9702, 0.9081], ["Ti", 0.15, 0.688, 0.6609], ["O", 0.5574, 0.7826, 0.7029], ["Ti", 0.2882, 0.2524, 0.7769], ["O", 0.304, 0.0396, 0.723], ["N", 0.4766, 0.6804, 0.9104], ["O", 0.4991, 0.1886, 0.6905], ["O", 0.9615, 0.1548, 0.8113], ["Ti", 0.9619, 0.8331, 0.6683], ["Nb", 0.9428, 0.5832, 0.7997], ["O", 0.4679, 0.505, 0.9612], ["O", 0.6707, 0.6819, 0.7454], ["O", 0.2725, 0.2768, 0.6939], ["O", 0.3633, 0.1478, 0.9621], ["Nb", 0.3493, 0.5326, 0.9382], ["O", 0.8121, 0.3551, 0.6981], ["Nb", 0.7225, 0.8547, 0.7246], ["O", 0.368, 0.5793, 0.747], ["O", 0.6574, 0.9144, 0.7584], ["O", 0.8586, 0.601, 0.8346], ["O", 0.3915, 0.958, 0.8059], ["O", 0.2961, 0.5683, 0.6876], ["Ti", 0.6349, 0.0686, 0.8808], ["O", 0.4118, 0.7242, 0.801], ["O", 0.9714, 0.9595, 0.6439], ["O", 0.8011, 0.6483, 0.9619], ["Ti", 0.5216, 0.5566, 0.8853], ["O", 0.8013, 0.6702, 0.6457], ["N", 0.6527, 0.3431, 0.956], ["Ti", 0.51, 0.5277, 0.7357], ["O", 0.6544, 0.6883, 0.8578], ["O", 0.522, 0.0123, 0.9581], ["Nb", 0.511, 0.1706, 0.9386], ["O", 0.0222, 0.2517, 0.9058], ["O", 0.8068, 0.7875, 0.6928], ["Nb", 0.9456, 0.4299, 0.7278], ["O", 0.315, 0.4158, 0.9021], ["N", 0.1335, 0.6123, 0.7282], ["O", 0.0479, 0.3311, 0.706], ["N", 0.7067, 0.0927, 0.7979], ["N", 0.8948, 0.2596, 0.7514], ["O", 0.0397, 0.5253, 0.6442], ["N", 0.5736, 0.1402, 0.7568], ["Ti", 0.9108, 0.2642, 0.8321], ["O", 0.6559, 0.3228, 0.6434], ["O", 0.1114, 0.5627, 0.7906], ["O", 0.6021, 0.0323, 0.6958]]}, "structure_after_r2scan": {"lattice_angstrom": [[9.567, 5.524, 0.0], [-9.567, 5.524, 0.0], [0.0, 0.0, 46.385]], "sites_fractional": [["Ga", 0.0029, 0.5009, 0.605], ["Ga", 0.1623, 0.8333, 0.6017], ["Ga", 0.9983, 0.9987, 0.6056], ["Ga", 0.1667, 0.3347, 0.6047], ["Ga", 0.3343, 0.673, 0.6032], ["Ga", 0.331, 0.1644, 0.6067], ["Ga", 0.4989, 0.5012, 0.6042], ["Ga", 0.6636, 0.8315, 0.6055], ["Ga", 0.5025, 0.0036, 0.6039], ["Ga", 0.665, 0.3341, 0.6041], ["Ga", 0.8306, 0.6668, 0.6052], ["Ga", 0.8311, 0.1697, 0.6061], ["N", 0.1657, 0.6673, 0.5895], ["N", 0.333, 0.0004, 0.5912], ["N", 0.1654, 0.1657, 0.5919], ["N", 0.333, 0.5035, 0.5913], ["N", 0.503, 0.8366, 0.59], ["N", 0.4962, 0.3322, 0.5916], ["N", 0.6663, 0.6682, 0.5906], ["N", 0.831, 0.0013, 0.593], ["N", 0.6681, 0.1703, 0.59], ["N", 0.8348, 0.5018, 0.592], ["N", 0.9947, 0.8327, 0.59], ["N", 0.999, 0.3328, 0.5915], ["Ga", 0.1664, 0.6663, 0.5482], ["Ga", 0.3339, 0.0007, 0.5489], ["Ga", 0.1666, 0.1662, 0.5495], ["Ga", 0.3333, 0.5005, 0.549], ["Ga", 0.5009, 0.834, 0.5485], ["Ga", 0.4991, 0.3327, 0.5493], ["Ga", 0.667, 0.6674, 0.5489], ["Ga", 0.8328, 0.0003, 0.5499], ["Ga", 0.6674, 0.1672, 0.5486], ["Ga", 0.834, 0.5007, 0.5494], ["Ga", 0.9985, 0.8331, 0.5485], ["Ga", 0.9996, 0.333, 0.5493], ["N", 0.0, 0.5, 0.5351], ["N", 0.1667, 0.8333, 0.5351], ["N", 0.0, 0.0, 0.5351], ["N", 0.1667, 0.3333, 0.5351], ["N", 0.3333, 0.6667, 0.5351], ["N", 0.3333, 0.1667, 0.5351], ["N", 0.5, 0.5, 0.5351], ["N", 0.6667, 0.8333, 0.5351], ["N", 0.5, 0.0, 0.5351], ["N", 0.6667, 0.3333, 0.5351], ["N", 0.8333, 0.6667, 0.5351], ["N", 0.8333, 0.1667, 0.5351], ["Ga", 0.0, 0.5, 0.4929], ["Ga", 0.1667, 0.8333, 0.4929], ["Ga", 0.0, 0.0, 0.4929], ["Ga", 0.1667, 0.3333, 0.4929], ["Ga", 0.3333, 0.6667, 0.4929], ["Ga", 0.3333, 0.1667, 0.4929], ["Ga", 0.5, 0.5, 0.4929], ["Ga", 0.6667, 0.8333, 0.4929], ["Ga", 0.5, 0.0, 0.4929], ["Ga", 0.6667, 0.3333, 0.4929], ["Ga", 0.8333, 0.6667, 0.4929], ["Ga", 0.8333, 0.1667, 0.4929], ["N", 0.1667, 0.6667, 0.4791], ["N", 0.3333, 1.0, 0.4791], ["N", 0.1667, 0.1667, 0.4791], ["N", 0.3333, 0.5, 0.4791], ["N", 0.5, 0.8333, 0.4791], ["N", 0.5, 0.3333, 0.4791], ["N", 0.6667, 0.6667, 0.4791], ["N", 0.8333, 1.0, 0.4791], ["N", 0.6667, 0.1667, 0.4791], ["N", 0.8333, 0.5, 0.4791], ["N", 0.0, 0.8333, 0.4791], ["N", 1.0, 0.3333, 0.4791], ["Ga", 0.1667, 0.6667, 0.4369], ["Ga", 0.3333, 1.0, 0.4369], ["Ga", 0.1667, 0.1667, 0.4369], ["Ga", 0.3333, 0.5, 0.4369], ["Ga", 0.5, 0.8333, 0.4369], ["Ga", 0.5, 0.3333, 0.4369], ["Ga", 0.6667, 0.6667, 0.4369], ["Ga", 0.8333, 1.0, 0.4369], ["Ga", 0.6667, 0.1667, 0.4369], ["Ga", 0.8333, 0.5, 0.4369], ["Ga", 0.0, 0.8333, 0.4369], ["Ga", 1.0, 0.3333, 0.4369], ["N", 0.0, 0.5, 0.4231], ["N", 0.1667, 0.8333, 0.4231], ["N", 0.0, 0.0, 0.4231], ["N", 0.1667, 0.3333, 0.4231], ["N", 0.3333, 0.6667, 0.4231], ["N", 0.3333, 0.1667, 0.4231], ["N", 0.5, 0.5, 0.4231], ["N", 0.6667, 0.8333, 0.4231], ["N", 0.5, 0.0, 0.4231], ["N", 0.6667, 0.3333, 0.4231], ["N", 0.8333, 0.6667, 0.4231], ["N", 0.8333, 0.1667, 0.4231], ["Ga", 0.0, 0.5, 0.3809], ["Ga", 0.1667, 0.8333, 0.3809], ["Ga", 0.0, 0.0, 0.3809], ["Ga", 0.1667, 0.3333, 0.3809], ["Ga", 0.3333, 0.6667, 0.3809], ["Ga", 0.3333, 0.1667, 0.3809], ["Ga", 0.5, 0.5, 0.3809], ["Ga", 0.6667, 0.8333, 0.3809], ["Ga", 0.5, 0.0, 0.3809], ["Ga", 0.6667, 0.3333, 0.3809], ["Ga", 0.8333, 0.6667, 0.3809], ["Ga", 0.8333, 0.1667, 0.3809], ["N", 0.1667, 0.6667, 0.3671], ["N", 0.3333, 1.0, 0.3671], ["N", 0.1667, 0.1667, 0.3671], ["N", 0.3333, 0.5, 0.3671], ["N", 0.5, 0.8333, 0.3671], ["N", 0.5, 0.3333, 0.3671], ["N", 0.6667, 0.6667, 0.3671], ["N", 0.8333, 1.0, 0.3671], ["N", 0.6667, 0.1667, 0.3671], ["N", 0.8333, 0.5, 0.3671], ["N", 0.0, 0.8333, 0.3671], ["N", 1.0, 0.3333, 0.3671], ["H", 0.3333, 1.0, 0.3451], ["H", 0.1667, 0.1667, 0.3451], ["H", 0.3333, 0.5, 0.3451], ["H", 0.5, 0.8333, 0.3451], ["H", 0.6667, 0.6667, 0.3451], ["H", 0.6667, 0.1667, 0.3451], ["H", 0.8333, 0.5, 0.3451], ["H", 0.0, 0.8333, 0.3451], ["H", 1.0, 0.3333, 0.3451], ["Ga", 0.0006, 0.4963, 0.0032], ["Ga", 0.1662, 0.8295, 0.9985], ["Ga", 0.0013, 0.0026, 0.9985], ["Ga", 0.1696, 0.3351, 0.0005], ["Ga", 0.3321, 0.6663, 0.001], ["Ga", 0.3362, 0.165, 0.0002], ["Ga", 0.5002, 0.4998, 0.0013], ["Ga", 0.6664, 0.8321, 0.001], ["Ga", 0.5019, 0.9993, 0.9991], ["Ga", 0.6678, 0.3354, 0.9977], ["Ga", 0.8323, 0.666, 0.0008], ["Ga", 0.8341, 0.1662, 0.0005], ["N", 0.1667, 0.6662, 0.0147], ["N", 0.3327, 0.9947, 0.0132], ["N", 0.1705, 0.1677, 0.0133], ["N", 0.3335, 0.501, 0.0146], ["N", 0.4985, 0.8332, 0.0139], ["N", 0.5022, 0.3341, 0.0138], ["N", 0.6662, 0.6659, 0.0145], ["N", 0.8339, 0.9988, 0.0139], ["N", 0.6671, 0.168, 0.013], ["N", 0.8333, 0.4986, 0.0139], ["N", 0.0015, 0.8351, 0.0123], ["N", 0.0021, 0.3307, 0.0151], ["Ga", 0.1672, 0.6674, 0.0563], ["Ga", 0.3332, 0.9987, 0.0554], ["Ga", 0.1673, 0.1668, 0.0555], ["Ga", 0.333, 0.5, 0.0563], ["Ga", 0.4997, 0.8338, 0.0559], ["Ga", 0.5007, 0.3333, 0.0557], ["Ga", 0.6665, 0.6666, 0.0562], ["Ga", 0.8339, 0.0, 0.0557], ["Ga", 0.6666, 0.1672, 0.0553], ["Ga", 0.8323, 0.4992, 0.0559], ["Ga", 0.0007, 0.8342, 0.0551], ["Ga", 0.0004, 0.3326, 0.0565], ["N", 0.0, 0.5, 0.0698], ["N", 0.1667, 0.8333, 0.0698], ["N", 0.0, 0.0, 0.0698], ["N", 0.1667, 0.3333, 0.0698], ["N", 0.3333, 0.6667, 0.0698], ["N", 0.3333, 0.1667, 0.0698], ["N", 0.5, 0.5, 0.0698], ["N", 0.6667, 0.8333, 0.0698], ["N", 0.5, 0.0, 0.0698], ["N", 0.6667, 0.3333, 0.0698], ["N", 0.8333, 0.6667, 0.0698], ["N", 0.8333, 0.1667, 0.0698], ["Ga", 0.0, 0.5, 0.112], ["Ga", 0.1667, 0.8333, 0.112], ["Ga", 0.0, 0.0, 0.112], ["Ga", 0.1667, 0.3333, 0.112], ["Ga", 0.3333, 0.6667, 0.112], ["Ga", 0.3333, 0.1667, 0.112], ["Ga", 0.5, 0.5, 0.112], ["Ga", 0.6667, 0.8333, 0.112], ["Ga", 0.5, 0.0, 0.112], ["Ga", 0.6667, 0.3333, 0.112], ["Ga", 0.8333, 0.6667, 0.112], ["Ga", 0.8333, 0.1667, 0.112], ["N", 0.1667, 0.6667, 0.1258], ["N", 0.3333, 1.0, 0.1258], ["N", 0.1667, 0.1667, 0.1258], ["N", 0.3333, 0.5, 0.1258], ["N", 0.5, 0.8333, 0.1258], ["N", 0.5, 0.3333, 0.1258], ["N", 0.6667, 0.6667, 0.1258], ["N", 0.8333, 1.0, 0.1258], ["N", 0.6667, 0.1667, 0.1258], ["N", 0.8333, 0.5, 0.1258], ["N", 0.0, 0.8333, 0.1258], ["N", 1.0, 0.3333, 0.1258], ["Ga", 0.1667, 0.6667, 0.168], ["Ga", 0.3333, 1.0, 0.168], ["Ga", 0.1667, 0.1667, 0.168], ["Ga", 0.3333, 0.5, 0.168], ["Ga", 0.5, 0.8333, 0.168], ["Ga", 0.5, 0.3333, 0.168], ["Ga", 0.6667, 0.6667, 0.168], ["Ga", 0.8333, 1.0, 0.168], ["Ga", 0.6667, 0.1667, 0.168], ["Ga", 0.8333, 0.5, 0.168], ["Ga", 0.0, 0.8333, 0.168], ["Ga", 1.0, 0.3333, 0.168], ["N", 0.0, 0.5, 0.1818], ["N", 0.1667, 0.8333, 0.1818], ["N", 0.0, 0.0, 0.1818], ["N", 0.1667, 0.3333, 0.1818], ["N", 0.3333, 0.6667, 0.1818], ["N", 0.3333, 0.1667, 0.1818], ["N", 0.5, 0.5, 0.1818], ["N", 0.6667, 0.8333, 0.1818], ["N", 0.5, 0.0, 0.1818], ["N", 0.6667, 0.3333, 0.1818], ["N", 0.8333, 0.6667, 0.1818], ["N", 0.8333, 0.1667, 0.1818], ["Ga", 0.0, 0.5, 0.224], ["Ga", 0.1667, 0.8333, 0.224], ["Ga", 0.0, 0.0, 0.224], ["Ga", 0.1667, 0.3333, 0.224], ["Ga", 0.3333, 0.6667, 0.224], ["Ga", 0.3333, 0.1667, 0.224], ["Ga", 0.5, 0.5, 0.224], ["Ga", 0.6667, 0.8333, 0.224], ["Ga", 0.5, 0.0, 0.224], ["Ga", 0.6667, 0.3333, 0.224], ["Ga", 0.8333, 0.6667, 0.224], ["Ga", 0.8333, 0.1667, 0.224], ["N", 0.1667, 0.6667, 0.2378], ["N", 0.3333, 1.0, 0.2378], ["N", 0.1667, 0.1667, 0.2378], ["N", 0.3333, 0.5, 0.2378], ["N", 0.5, 0.8333, 0.2378], ["N", 0.5, 0.3333, 0.2378], ["N", 0.6667, 0.6667, 0.2378], ["N", 0.8333, 1.0, 0.2378], ["N", 0.6667, 0.1667, 0.2378], ["N", 0.8333, 0.5, 0.2378], ["N", 0.0, 0.8333, 0.2378], ["N", 1.0, 0.3333, 0.2378], ["H", 0.3333, 1.0, 0.2598], ["H", 0.1667, 0.1667, 0.2598], ["H", 0.3333, 0.5, 0.2598], ["H", 0.5, 0.8333, 0.2598], ["H", 0.6667, 0.6667, 0.2598], ["H", 0.6667, 0.1667, 0.2598], ["H", 0.8333, 0.5, 0.2598], ["H", 0.0, 0.8333, 0.2598], ["H", 1.0, 0.3333, 0.2598], ["N", 0.4118, 0.8683, 0.7424], ["Ti", 0.3416, 0.6813, 0.7206], ["O", 0.4022, 0.5551, 0.8515], ["O", 0.0162, 0.4918, 0.9635], ["O", 0.8695, 0.37, 0.8099], ["O", 0.118, 0.7818, 0.8078], ["O", 0.9362, 0.8797, 0.8166], ["O", 0.18, 0.3426, 0.6438], ["O", 0.0446, 0.6974, 0.6901], ["O", 0.5198, 0.5221, 0.6433], ["O", 0.0734, 0.8079, 0.7493], ["O", 0.4059, 0.1609, 0.9054], ["O", 0.4553, 0.3519, 0.7531], ["Ti", 0.5574, 0.8608, 0.9344], ["O", 0.0797, 0.3734, 0.8504], ["Ti", 0.1531, 0.3905, 0.8871], ["O", 0.1604, 0.2316, 0.7536], ["O", 0.1397, 0.9507, 0.6899], ["Ti", 0.3186, 0.1318, 0.684], ["O", 0.927, 0.944, 0.7634], ["O", 0.0161, 0.0421, 0.9597], ["Ti", 0.0086, 0.1861, 0.9443], ["O", 0.2477, 0.0209, 0.8515], ["O", 0.8668, 0.1844, 0.9616], ["Ti", 0.6486, 0.6446, 0.6667], ["Ti", 0.0188, 0.1932, 0.7299], ["Ti", 0.2276, 0.3858, 0.6796], ["O", 0.5118, 0.089, 0.8582], ["O", 0.3207, 0.141, 0.646], ["O", 0.1727, 0.3443, 0.9595], ["O", 0.3395, 0.727, 0.6416], ["Ti", 0.3548, 0.7273, 0.8869], ["Nb", 0.5373, 0.9567, 0.7772], ["O", 0.3281, 0.8155, 0.6893], ["Nb", 0.5104, 0.8698, 0.666], ["O", 0.8868, 0.0285, 0.7138], ["O", 0.2584, 0.7594, 0.8566], ["Ti", 0.4977, 0.0543, 0.7227], ["O", 0.4766, 0.3676, 0.8624], ["Nb", 0.6943, 0.2141, 0.6689], ["N", 0.1947, 0.5602, 0.9068], ["Ti", 0.2973, 0.5631, 0.7849], ["O", 0.5716, 0.5235, 0.6983], ["Nb", 0.1032, 0.6285, 0.9371], ["O", 0.3933, 0.8579, 0.9115], ["O", 0.4043, 0.2563, 0.8109], ["Ti", 0.2729, 0.891, 0.8328], ["Ti", 0.409, 0.1658, 0.8672], ["O", 0.645, 0.8292, 0.9623], ["Ti", 0.049, 0.8871, 0.7845], ["O", 0.5307, 0.8486, 0.8613], ["Ti", 0.4476, 0.4217, 0.8261], ["O", 0.1555, 0.7885, 0.9591], ["O", 0.3032, 0.4085, 0.7982], ["Ti", 0.789, 0.686, 0.8239], ["O", 0.6372, 0.5145, 0.9096], ["O", 0.1218, 0.8051, 0.6408], ["O", 0.3188, 0.6532, 0.9602], ["O", 0.8014, 0.153, 0.859], ["Nb", 0.1828, 0.8305, 0.719], ["O", 0.6489, 0.177, 0.9074], ["O", 0.698, 0.8235, 0.8142], ["O", 0.8183, 0.1899, 0.6459], ["Ti", 0.7766, 0.2503, 0.7751], ["Ti", 0.7628, 0.5161, 0.9356], ["O", 0.6083, 0.551, 0.8104], ["Nb", 0.8355, 0.9795, 0.7944], ["O", 0.8819, 0.4692, 0.759], ["O", 0.8688, 0.6657, 0.7866], ["O", 0.6297, 0.8041, 0.6466], ["N", 0.538, 0.0168, 0.644], ["O", 0.9396, 0.5858, 0.9176], ["Ti", 0.5409, 0.7296, 0.8378], ["O", 0.2036, 0.0497, 0.7828], ["O", 0.6849, 0.9627, 0.9089], ["Ti", 0.1609, 0.6861, 0.6603], ["O", 0.5818, 0.7831, 0.7042], ["Ti", 0.3053, 0.2466, 0.7767], ["O", 0.3181, 0.0334, 0.7236], ["N", 0.4835, 0.6704, 0.9108], ["O", 0.509, 0.181, 0.6904], ["O", 0.9789, 0.1418, 0.8129], ["Ti", 0.9767, 0.8311, 0.6677], ["Nb", 0.9649, 0.5766, 0.8004], ["O", 0.4694, 0.4987, 0.9619], ["O", 0.6869, 0.6702, 0.7461], ["O", 0.2806, 0.2678, 0.6953], ["O", 0.3745, 0.151, 0.9625], ["Nb", 0.3523, 0.5226, 0.9379], ["O", 0.8231, 0.3541, 0.6978], ["Nb", 0.7463, 0.846, 0.7257], ["O", 0.3855, 0.5751, 0.7477], ["O", 0.6784, 0.9045, 0.76], ["O", 0.8793, 0.593, 0.8357], ["O", 0.4168, 0.9508, 0.8056], ["O", 0.3291, 0.5702, 0.6883], ["Ti", 0.6436, 0.0605, 0.8807], ["O", 0.4324, 0.7144, 0.802], ["O", 0.9837, 0.9604, 0.6446], ["O", 0.8053, 0.643, 0.9619], ["Ti", 0.5307, 0.5476, 0.886], ["O", 0.8113, 0.6709, 0.6455], ["N", 0.6639, 0.3392, 0.956], ["Ti", 0.5249, 0.5219, 0.7352], ["O", 0.6666, 0.6763, 0.8596], ["O", 0.5253, 0.0084, 0.9582], ["Nb", 0.5181, 0.1665, 0.9387], ["O", 0.0275, 0.2417, 0.9055], ["O", 0.8238, 0.7818, 0.6934], ["Nb", 0.9647, 0.4346, 0.7263], ["O", 0.3206, 0.4045, 0.9027], ["N", 0.1554, 0.6135, 0.7277], ["O", 0.0719, 0.342, 0.704], ["N", 0.7348, 0.094, 0.797], ["N", 0.9178, 0.2632, 0.7492], ["O", 0.0487, 0.524, 0.644], ["N", 0.5949, 0.1366, 0.7567], ["Ti", 0.9217, 0.2523, 0.8316], ["O", 0.665, 0.3241, 0.6437], ["O", 0.1326, 0.5579, 0.7915], ["O", 0.6178, 0.0304, 0.6953]]}, "definitions": "The barrier for holes is the channel's valence edge less the insulator's, and that for electrons is the insulator's conduction edge less the channel's. By our own rule, the glass's valence edge passes over one filled level for every 20 anions, which in oxides usually puts it 0.2 to 0.7 eV under the highest, and with nitrogen can put it further. Its conduction edge passes over up to as many empty levels that are spread over fewer than ten atoms.", "run_times": ["r²SCAN and HSE06 on the channel's crystal (4 atoms): 11 s on 16 vCPUs (Intel Xeon).", "melt, quench and vibrations of the glass with PET-MAD, 6 runs (101 atoms): 1,855 to 2,249 s each on 4 vCPUs (AMD EPYC).", "r²SCAN relaxation of the glass in the DFT code, 6 runs (101 atoms): 320 to 1,122 s each on 16 vCPUs (Intel Xeon).", "levels of the glass in the DFT code, once with HSE06 and twice with dielectric-dependent PBE0, 6 runs (101 atoms): 328 to 439 s each on 16 vCPUs (Intel Xeon).", "melt and quench of the insulator on the channel with PET-MAD, 10 runs (289 atoms): 892 to 1,860 s each on 16 vCPUs (AMD EPYC, Intel Xeon).", "r²SCAN relaxation of the stack in the DFT code, 10 runs (379 atoms): 463 to 1,381 s each on 16 vCPUs (Intel Xeon)."]}